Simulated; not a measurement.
{"formula": "Fe10ZnAl5", "space_group": "I422", "property": "electric field gradients and quadrupole couplings", "method": {"name": "r²SCAN", "program": "dft", "known_error": "In our tests on 74 crystals, none a known magnet or with a U, 83 quadrupole couplings lay typically 10% from the measured ones, but small ones can be far off, and in four salts with nearly degenerate d orbitals Fe's Mössbauer splittings were mostly 1.6 to 3 times too large."}, "notes": ["The gradients are for atoms at rest. Vzz is the tensor's principal value of largest size. A coupling is the size of eQVzz/h, for the isotope's tabulated quadrupole moment Q (Stone, IAEA, INDC(NDS)-0833, 2021). A site's number counts its element's sites in the structure's order.", "The remaining notes are on the crystal's structure and ground state.", "r²SCAN puts the magnetic metals Cr, Fe and Co too low in energy beside many of their compounds, so one that has been made can seem unstable, most of all where that element is among its competing phases.", "r²SCAN can give a metal moments that are too large, or that the real one lacks, and can choose the wrong order."], "caution": "Some of these results are doubtful; see the notes after them.", "structure": {"cell": {"a": 9.334, "c": 4.652}, "sites": [["Fe", "4c", 0, 0.5, 0], ["Fe", "16k", 0.071, 0.2384, 0.2491], ["Zn", "2a", 0, 0, 0], ["Al", "2b", 0, 0, 0.5], ["Al", "8j", 0.1724, 0.6724, 0.25]], "relaxed_in": "r²SCAN", "starting_structure": "a calculated one from the Alexandria database"}, "values": {"sites": {"Fe1": {"Vzz_1e21_V_per_m2": -6.9, "asymmetry": 0.1}, "Fe2": {"Vzz_1e21_V_per_m2": 2.66, "asymmetry": 0.42}, "Zn": {"Vzz_1e21_V_per_m2": -1.91, "asymmetry": 0.08, "isotope": "67Zn", "quadrupole_coupling_size_MHz": 5.63, "highest_NQR_line_MHz": 1.69}, "Al1": {"Vzz_1e21_V_per_m2": -1.63, "asymmetry": 0.19, "Vzz_axis": "along c (towards a neighbouring Zn)", "isotope": "27Al", "quadrupole_coupling_size_MHz": 5.77, "highest_NQR_line_MHz": 1.72}, "Al2": {"Vzz_1e21_V_per_m2": 1.29, "asymmetry": 0.05, "Vzz_axis": "along c", "isotope": "27Al", "quadrupole_coupling_size_MHz": 4.56, "highest_NQR_line_MHz": 1.37}}}, "ground_state": {"method": "r²SCAN", "program": "dft", "energy_above_hull_meV_per_atom": 148, "magnetic_order": "antiferromagnetic", "kind_of_order_is_decided_in_this_method": false}, "notes_on_the_results": {"notes": ["By Löwdin's projections, Al1's p orbital along the axis of Vzz holds 1.09 electrons, and the two across it 0.96 each on average; Al2's p orbital along the axis of Vzz holds 0.90 electrons, and the two across it 0.92 each on average. These counts move charge from anions to cations, so they compare only between sites with like neighbours, and to about 0.03 electron. In our tests an imbalance of under 0.2 electron followed the gradient poorly.", "At Fe1, Fe2 and Zn, a coarser mesh of k-points may change the gradient by up to a quarter, or by 0.04 × 10²¹ V/m² where it is small.", "The gradients are those of the magnetic state, whose order, uneven filling of the orbitals or slight distortion can give a site a gradient or an asymmetry that the structure's symmetry forbids. Where it makes a site's atoms differ, the largest is given. Vzz runs from +0.85 to +1.29 at Al2 and from +2.38 to +2.66 at Fe2. An NQR line leaves out the hyperfine field of that order, which would split it.", "The remaining notes are on the crystal's structure and ground state.", "The magnetic order is undecided, since the lowest states are too close to rank with confidence.", "In its magnetic order, a distortion strains the crystal by up to 0.5% and shifts atoms by up to 0.02 Å, which is averaged out in the structure that is given."]}, "run_times": {"this_property": ["r²SCAN single point with electric field gradients, 2 runs (32 atoms, spin-polarised): 3.6 min (180 k-points) and 7.7 min (288 k-points) on 16 vCPUs (Intel Xeon).", "r²SCAN single point (32 atoms, 324 k-points, spin-polarised): 7.8 min on 16 vCPUs (Intel Xeon).", "Together these used 5.1 vCPU-hours."]}}